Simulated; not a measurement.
{"formula": "Tl5I4Cl", "space_group": "I4", "property": "spin–orbit splittings at the band edges", "method": {"name": "r²SCAN with spin–orbit coupling", "program": "dft", "known_error": "In our tests on 11 semiconductors with no atom heavier than tellurium, r²SCAN's split-off energies were typically 5% under the measured ones (in Carrier and Wei, arXiv:cond-mat/0403409), while its gaps are usually too narrow, and its spin splittings have had only one test against measurement (Sakano et al., arXiv:1205.3005)."}, "notes": ["The bands, and so the gap, were made self-consistent with spin–orbit coupling, with no atom moved.", "Coordinates of k are in the reciprocal axes of the conventional cell.", "The remaining notes are on the crystal's structure and ground state.", "Without spin–orbit coupling, the gap in r²SCAN+rVV10 of a halide of Tl or Pb is typically about 10% too narrow.", "With spin–orbit coupling a gap in r²SCAN+rVV10 is usually too narrow, so it needn't be nearer the real one than the gap without."], "values": {"r²SCAN_gap_without_the_coupling_eV": 2.39, "r²SCAN_gap_with_the_coupling_eV": 2.06, "valence_top_at": "zone-boundary point k = (0.5, 0, 0.5)", "conduction_bottom_at": "zone-boundary point k = (0.5, 0, 0.5)", "valence_spin_splitting_meV": 0, "valence_spin_splitting_coefficient_α_eV_Å": 0.08, "conduction_spin_splitting_meV": 3, "conduction_spin_splitting_coefficient_α_eV_Å": 0.12}, "structure": {"cell": {"a": 10.758, "c": 6.87}, "sites": [["Tl", "2a", 0, 0, 0], ["Tl", "8c", 0.0979, 0.2761, 0.5176], ["I", "8c", 0.0868, 0.3077, 1.0219], ["Cl", "2a", 0, 0, 0.4526]], "relaxed_in": "r²SCAN+rVV10", "starting_structure": "a calculated one from the Alexandria database"}, "ground_state": {"method": "r²SCAN+rVV10", "program": "dft", "energy_above_hull_meV_per_atom": 34, "magnetic_order": "none"}, "notes_on_the_results": {"notes": ["Without the coupling, neither edge is a threefold level that lies clear of the other bands, so no split-off energy is given.", "Spins at the valence edge: the band's two branches lie within 1 meV of each other. Near the zone-boundary point k = (0.5, 0, 0.5) they part by 2αk, with a linear coefficient α of 0.08 eV Å roughly along [2 0 −3] and next to nothing across it. The spins keep mostly to one axis, roughly along [0 2 −3]. Their component along it makes up 92% of their squared length, with each direction of k weighted by its splitting squared. The points that are equivalent to it, or nearly, have other axes, and over them all the share is 43%. Rashba's pattern makes up 49% of the spins' squared length, with the same weights.", "Spins at the conduction edge: the band's two branches lie 2.7 meV apart. The edge lies 0.011 Å⁻¹ from the zone-boundary point k = (0.5, 0, 0.5), where time reversal makes them meet, and under 1 meV lower than the band there. Near that point they part by 2αk, with a linear coefficient α of 0.12 eV Å roughly along [1 0 −3], 0.10 roughly along [3 1 2], and next to nothing at right angles to both. The spins circle round the point at right angles to k, in Rashba's pattern. Their component along any one axis makes up at most 63% of their squared length, with each direction of k weighted by its splitting squared. The points that are equivalent to it, or nearly, have other axes, and over them all the share is 34%. Rashba's pattern makes up 86% of the spins' squared length, with the same weights."]}, "run_times": {"this_property": ["r²SCAN single point, 2 runs (10 atoms): 15 s (32 k-points) and 25 s (96 k-points) on 4 vCPUs (Intel Xeon).", "r²SCAN single point with band energies, 2 runs (10 atoms, 32 k-points): 31 s (bands at 24 k-points) and 35 s (bands at 37 k-points) on 4 vCPUs (Intel Xeon).", "r²SCAN+SOC single point with band energies (10 atoms, 32 k-points, with a search for the band edges over many further k-points): 86 s on 16 vCPUs (Intel Xeon).", "Together these used 30 vCPU-minutes."]}}